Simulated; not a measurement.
{"formula": "Ba5Ag2", "space_group": "C2/c", "property": "relaxed structure and formation energy", "method": {"name": "r²SCAN", "program": "dft", "known_error": "On alloys and other crystals with few anions or none in our tests, it missed measured formation enthalpies by 0.05 eV per atom and volumes by 1.5% on average. Its competing phases and elements may have used any of our builds. Put on one zero, their energies agreed within 0.13 meV per atom in nine of ten, but about one magnetic run in fifty ended in another state."}, "notes": ["A learned potential took the relaxation's first steps, and DFT finished it. No distortion of lower symmetry was looked for, except any that an order of spins or orbitals brings, so the crystal may be unstable against one.", "The hull is built from a list of measured and predicted phases of these elements, in the same method. Most of those were relaxed by a learned potential and then loosely by DFT, which in a few left the potential's cell as it was.", "In our tests the cohesive energies of 22 transition metals missed by 0.4 eV per atom on average, and a compound carries its elements' errors in proportion.", "The states at the Fermi level are averaged over about 0.1 eV.", "A label such as Ba1 counts that element's sites, in the structure's order.", "The formation energy is relative to bcc Ba and fcc Ag.", "Our list of phases has no other structure of this formula, so none was compared.", "r²SCAN can give a metal moments that are too large, or that the real one lacks, and can choose the wrong order."], "caution": "Some of these results are doubtful; see the notes after them.", "structure": {"cell": {"a": 19.852, "b": 7.871, "c": 8.698, "beta": 97.5}, "sites": [["Ba", "4e", 0, 0.0736, 0.25], ["Ba", "8f", 0.0942, 0.3999, 0.9214], ["Ba", "8f", 0.2151, 0.075, 0.3171], ["Ag", "8f", 0.1094, 0.1981, 0.5802]], "relaxed_in": "r²SCAN", "before_relaxation": {"source": "a calculated one from the Alexandria database", "space_group": "C2/c", "cell": {"a": 19.745, "b": 7.802, "c": 8.835, "beta": 97.68}, "sites": [["Ba", "4e", 0, 0.0831, 0.25], ["Ba", "8f", 0.0946, 0.3977, 0.9194], ["Ba", "8f", 0.216, 0.0783, 0.3151], ["Ag", "8f", 0.1094, 0.1961, 0.5797]]}}, "values": {"formation_energy_eV_per_atom": -0.148, "energy_above_hull_meV_per_atom": 4, "cohesive_energy_eV_per_atom": 2.42, "band_gap_eV": 0.0, "states_at_fermi_level_per_eV_per_atom": 1.01, "unenhanced_sommerfeld_coefficient_mJ_per_K2_per_mol_of_atoms": 2.37, "density_g_per_cm3": 4.45, "volume_Å3_per_atom": 48.12, "magnetic_order": "ferromagnetic", "kind_of_order_is_decided_in_this_method": false, "dimensions_of_bonding": 3, "is_polar": false, "nearest_neighbours_Å": {"Ba–Ag": 3.41}, "neighbours": {"Ba1": "4 Ag at 3.51 Å and 8 Ba at 4.23 to 4.50 Å", "Ba2": "3 Ag (1 at 3.41, 1 at 3.45 and 1 at 4.34 Å, the nearest two 140° apart) and 11 Ba at 4.34 to 4.71 Å", "Ba3": "3 Ag (1 at 3.44, 1 at 3.48 and 1 at 3.91 Å, the nearest two 101° apart) and 9 Ba at 4.23 to 4.60 Å", "Ag": "8 Ba at 3.41 to 4.34 Å"}, "lowest_mixture_of_other_formulas": [{"formula": "BaAg", "space_group": "Pnma", "share_of_atoms": 0.571, "formation_energy_eV_per_atom": -0.267, "structure_is_from": "the Materials Project"}, {"formula": "Ba", "share_of_atoms": 0.429}], "energy_above_that_mixture_meV_per_atom": 4}, "notes_on_the_results": {"notes": ["The relaxed crystal is itself among the listed phases, one from Alexandria.", "The magnetic order is undecided, since the lowest states are too close to rank with confidence."]}, "run_times": {"relaxation_and_ground_state": ["The learned potential PET-MAD, first guess at the structure, which DFT may not use (14 atoms): 15 s on 4 vCPUs (AMD EPYC).", "r²SCAN single point, 5 runs (14 atoms): from 27 s (50 k-points, light settings) to 4.3 min (50 k-points, spin-polarised, light settings) on 4 vCPUs, summing to 9.0 min.", "r²SCAN single point, 4 runs (14 atoms, 50 k-points, spin-polarised, light settings): 32 to 77 s each on 16 vCPUs (AMD EPYC), summing to 3.5 min.", "r²SCAN relaxation, 5 runs (14 atoms): from 18 s (162 k-points, 2 steps) to 2.2 min (162 k-points, spin-polarised, 4 steps) on 16 vCPUs (AMD EPYC), summing to 5.6 min.", "r²SCAN relaxation, 2 runs (14 atoms, 162 k-points): 4 s (4 steps) and 13 s (spin-polarised, 3 steps) on one H100 GPU.", "r²SCAN single point with band energies (14 atoms, 162 k-points, bands at 130 k-points, spin-polarised): 1.7 min on 16 vCPUs (AMD EPYC).", "Together these used 3.5 vCPU-hours and 18 s of an H100."]}}